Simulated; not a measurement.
{"formula": "Na2S2O3", "space_group": "P2_1/c", "property": "dielectric response", "method": {"name": "r²SCAN perturbation theory, at 0 K", "program": "dft", "known_error": "In our tests against measurements, in r²SCAN, electronic permittivities of main-group and closed-shell compounds were typically 4% too high (65 crystals), and static ones under 20 were 4% off (85, mostly measured at room temperature)."}, "notes": ["The indices and the reflectance, at normal incidence, hold well below the gap and above the vibrations, and the polarisability is by Clausius and Mossotti's relation. A single permittivity is a mean over directions, and the single index and the reflectance follow from the mean electronic permittivity. The principal indices are listed lowest first, and the birefringence is their spread.", "Tensors have x along a and y in the plane of a and b, and a Born tensor is that of the atom at its site's listed position, with a row for each direction of the field. An element's sites are numbered in the structure's order.", "The listed frequencies are harmonic, at Γ and transverse, with each degenerate set given once. Stability away from Γ wasn't calculated.", "The remaining notes are on the crystal's structure and ground state.", "The gap in r²SCAN is typically 20 to 30% too narrow, by our tests."], "structure": {"cell": {"a": 8.48, "b": 8.077, "c": 6.4, "beta": 96.81}, "sites": [["Na", "4e", 0.0464, 0.1967, 0.1236], ["Na", "4e", 0.4177, 0.6261, 0.7046], ["S", "4e", 0.2331, 0.5479, 0.2044], ["S", "4e", 0.2883, 0.1047, 0.4753], ["O", "4e", 0.1182, 0.0372, 0.824], ["O", "4e", 0.1634, 0.7041, 0.1163], ["O", "4e", 0.3834, 0.5857, 0.3394]], "relaxed_in": "r²SCAN", "starting_structure": "a measured one from the Crystallography Open Database"}, "values": {"static_permittivity": 5.93, "electronic_permittivity": 2.6, "ionic_permittivity": 3.33, "refractive_index": 1.61, "principal_refractive_indices": [1.568, 1.622, 1.642], "birefringence": 0.074, "reflectance_below_the_gap": 0.055, "electronic_polarisability_Å3_per_formula_unit": 9.02, "static_permittivity_tensor": [[6.15, 0, -0.71], [0, 5.82, 0], [-0.71, 0, 5.82]], "electronic_permittivity_tensor": [[2.51, 0, -0.1], [0, 2.63, 0], [-0.1, 0, 2.64]], "born_charges_e": [{"site": "Na1", "mean": 1.15, "tensor": [[1.22, 0.1, -0.03], [0.05, 1.1, -0.18], [0.05, -0.08, 1.12]]}, {"site": "Na2", "mean": 1.12, "tensor": [[1.11, -0.04, 0.04], [-0.08, 1.12, -0.06], [-0.03, -0.22, 1.13]]}, {"site": "S1", "mean": 3.09, "tensor": [[2.92, -0.28, -0.26], [-0.15, 3.25, 0.56], [-0.34, 0.36, 3.09]]}, {"site": "S2", "mean": -1.03, "tensor": [[-0.88, -0.14, 0.21], [-0.16, -1.01, 0.28], [0.22, 0.23, -1.19]]}, {"site": "O1", "mean": -1.47, "tensor": [[-1.64, 0.28, 0.65], [0.23, -1.26, -0.16], [0.67, -0.32, -1.5]]}, {"site": "O2", "mean": -1.42, "tensor": [[-1.19, 0.52, -0.11], [0.47, -2.02, 0.23], [-0.06, 0.17, -1.05]]}, {"site": "O3", "mean": -1.44, "tensor": [[-1.55, -0.2, -0.5], [-0.3, -1.18, -0.51], [-0.51, -0.35, -1.61]]}], "infrared_active_frequencies_cm-1": [79, 91, 96, 100, 108, 111, 117, 124, 136, 140, 155, 156, 172, 176, 179, 187, 193, 194, 202, 218, 244, 324, 337, 366, 366, 449, 453, 524, 528, 549, 554, 651, 665, 999, 1004, 1118, 1123, 1137, 1161], "permittivity_that_each_adds": [0.02, 0.45, 0.09, 0.05, 0.0, 0.09, 0.11, 0.2, 0.2, 0.0, 0.13, 0.1, 0.17, 0.0, 0.08, 0.3, 0.07, 0.43, 0.02, 0.23, 0.15, 0.0, 0.0, 0.0, 0.0, 0.0, 0.0, 0.02, 0.01, 0.0, 0.02, 0.07, 0.09, 0.02, 0.05, 0.07, 0.0, 0.05, 0.02], "other_optical_frequencies_cm-1": [63, 73, 81, 87, 93, 103, 109, 116, 125, 126, 136, 137, 139, 157, 160, 171, 172, 179, 189, 192, 200, 209, 223, 237, 324, 334, 364, 366, 446, 450, 525, 531, 552, 554, 652, 658, 1000, 1002, 1139, 1141, 1159, 1159], "highest_polar_longitudinal_frequency_cm-1": 1175}, "ground_state": {"method": "r²SCAN", "program": "dft", "energy_above_hull_meV_per_atom": 44, "magnetic_order": "none"}, "notes_on_the_results": {"notes": ["Of the 3.33 that the ions add to the mean permittivity, 0.45 comes from the vibration at 91 cm⁻¹ (kinetic energy 44% S, 29% O and 27% Na), 0.43 from that at 194 cm⁻¹ (68% Na, 17% O and 15% S) and 0.30 from that at 187 cm⁻¹ (80% Na and 15% O). The polar vibrations' mean frequency, weighted by what each adds and taken over inverse squares, is 145 cm⁻¹.", "The lowest optical vibration's kinetic energy is 53% O, 34% S and 13% Na, and the highest one's 57% O and 43% S.", "The structure's symmetry forbids piezoelectricity."]}, "run_times": {"this_property": ["r²SCAN DFPT Γ-point phonons, permittivity and Born charges with their ground state (28 atoms, 24 k-points, further k-points of its own for the field's response): 1.9 min on 16 vCPUs (Intel Xeon)."]}}